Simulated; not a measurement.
{"step": "Ta(NH3)Br3* → Ta(NH2)Br3* + H*", "face": "ε-TaN(10-11)", "about": "Part of a network of reactions for the thermal atomic layer deposition of TaN on itself. The slab was cut from the crystal at rev-vdW-DF2's lattice (a = 5.210, c = 2.913 Å), and is 9.2 Å thick, with its lowest 58% of atoms held and N outermost. In rev-vdW-DF2 it had the lowest surface energy of 12 endings with the film's own formula, of 4 low-index faces that aren't polar, each in its smallest cell. In rev-vdW-DF2's tests of this slab with Cl, CO and an adatom, a finer k-mesh than the energies' moved an energy of adsorption by up to 0.02 eV (0.7%), a wider cell (where the site was the same) by 0.006 eV (0.3%), and more held layers by 0.03 eV (1.1%), where the percentages are of those energies' mean size. Vibrations are taken on a rigid slab, so by the reduced mass the stretch of a bond to one of its N, other than H's, can be a quarter or more too low. The film is taken to be this form of the crystal, though it may grow in another, or be amorphous.", "method": "Plane-wave PAW DFT in our DFT code. rev-vdW-DF2 made the structures and vibrations, from starts that learned potentials proposed, and r²SCAN+rVV10, optB88-vdW and RPBE are single points on those structures. optB88-vdW is close kin to rev-vdW-DF2, so their agreement shows little, and RPBE has no dispersion, so it binds large fragments too weakly. A star marks what is adsorbed. Each fragment is alone in its cell on a clean face, where a film that grows is crowded and rough. Energies are electronic, with no zero-point energy unless they say so. The slab is Ta48N48, with its lowest 56 atoms held, in a cell of 1.12 nm² by 25 Å, with a dipole correction. Its k-mesh is 2×2 shifted for structures and 3×3 shifted for energies, which are extrapolated from a Gaussian smearing of 0.2 eV. Each energy had a search for lower electronic states. rev-vdW-DF2's also tested for a magnet, and the other methods have spin only where it found one. Wavenumbers are with the slab held still, so by the reduced mass the stretch of a bond to one of its atoms is too low, by up to about half where that atom is much the lighter. Reactants and products are each at their lowest found, and apart, from runs that aren't among those timed here. Atoms count as bonded within 1.22 times the sum of their covalent radii plus 0.1 Å, and hollows of different stacking aren't told apart.", "search": "The learned potential PET-MAD began 18 scans and 40 guesses with the bonds half made, and refined the lowest, which it also tried at 24 other places. Another learned potential climbed from 32 copies of the lowest tops. DFT tried 3 of the lowest paths, and a lower one may exist. Moves between sites and conformers are taken to be faster than the step. One calculator jumped between all these structures, which is the likely cause of any warning on its trajectory's energy.", "known_errors": ["Against 15 barriers of small molecules on Ru, Rh, Ir and NiAl, derived from measurements (three are those of functionals that match molecular beams, one of them RPBE), the mean absolute error was 0.41 eV (46% of the mean size) in rev-vdW-DF2, 0.50 (55%) in r²SCAN+rVV10, 0.35 (39%) in optB88-vdW and 0.16 (18%) in RPBE. On average rev-vdW-DF2 put the 7 from the gas 0.56 eV (77%) too low, the 5 splittings on the surface 0.29 eV (31%) too low and the 3 recombinations 0.28 eV (22%) too high. In rev-vdW-DF2, 29 differences between them of over 0.2 eV (0.87 on average) were 58% off, and 86% had the right sign. So rev-vdW-DF2 missed our pass mark (0.2 eV and 25%, with differences under 50% off and 85% right in sign). RPBE met it. Trends between faces are barely tested. No measured case had a halogen, a precursor or a large ligand, or was on Mo or a silicide.", "In all 26 whole reactions that were checked against tabulated enthalpies (of metal halides, carbonyls and RuO₄), all four methods put the way from the gaseous precursor to the film too far uphill, by a mean 1.6 to 1.9 eV a molecule (47% to 57% of the mean size). Their spread doesn't show this error, and how it's shared among the steps is unknown.", "A random 162 steps were searched again on PET-MAD alone, about three times as hard and from another seed. In rev-vdW-DF2 its top was over 0.1 eV lower (about 14% of a typical barrier) in 24, and that much higher in 11. Only 10 of the lower ones were converged saddles that lead to the products, and those were at most 0.5 eV lower.", "As a test of the program alone, VASP made r²SCAN+rVV10 single points on the same structures for 1099 steps of smaller fragments without spin. Its barriers differed from our DFT code's by a mean 0.004 eV (0.6% of their mean size), and by at most 0.03."], "outcome": "The top is a saddle that was converged on DFT's forces, with a negative curvature along its mode. DFT relaxations from its two sides gave the structures before and after it. Those could stop at 0.05 eV/Å, so either may be a shelf and no true minimum.", "top_above_the_reactants_eV": {"r²SCAN+rVV10": 1.06, "optB88-vdW": 1.0, "RPBE": 1.0}, "reaction_energy_eV": {"rev-vdW-DF2": -1.14, "r²SCAN+rVV10": -1.21, "optB88-vdW": -1.22, "RPBE": -0.96, "range": "0.26 eV, 23% of their mean size (0.08 eV without RPBE)", "signs": "agree"}, "rates": {"about": "By transition-state theory, at kT/h over the highest in free energy of the top and the two sides, with no tunnelling, diffusion or count of equivalent paths. Where two fragments meet, a constant is per site, and is to be multiplied by both coverages. The adsorbate's atoms vibrate harmonically on a rigid slab, with imaginary modes and those under 50 cm⁻¹ raised to that, which understates the entropy of what is loosely bound.", "°C": [200, 300, 400], "forward": {"rev-vdW-DF2_zero_point_change_to_the_top_eV": -0.19, "rev-vdW-DF2_prefactor_over_the_top_at_300_°C_per_s": "2.3e+12", "log10_rate_constant_per_s": {"rev-vdW-DF2": [3.5, 5.1, 6.2], "r²SCAN+rVV10": [3.0, 4.7, 5.9], "optB88-vdW": [3.7, 5.2, 6.3], "RPBE": [3.7, 5.2, 6.3], "range": [0.7, 0.5, 0.4], "range_without_RPBE": [0.7, 0.5, 0.4]}}, "backward": {"rev-vdW-DF2_zero_point_change_to_the_top_eV": -0.07, "rev-vdW-DF2_prefactor_over_the_top_at_300_°C_per_s": "2.0e+13", "log10_rate_constant_per_s": {"rev-vdW-DF2": [-9.1, -5.1, -2.3], "r²SCAN+rVV10": [-10.3, -6.1, -3.2], "optB88-vdW": [-9.8, -5.7, -2.8], "RPBE": [-6.9, -3.3, -0.8], "range": [3.4, 2.8, 2.4], "range_without_RPBE": [1.2, 1.0, 0.9]}}}, "in_rev-vdW-DF2": {"apart": {"Ta(NH3)Br3*": "Ta to 2 N and 5 Ta; Br to 2 Ta; Br to 1 Ta (×2)", "Ta(NH2)Br3*": "Ta to 1 N and 4 Ta; Br to 1 Ta (×2); Br to 2 Ta; N to 1 Ta", "H*": "H to 2 Ta"}, "along_the_path": {"before": {"eV_against_the_top_on_the_structures_mesh": -0.71, "parting_N5–H8_Å": 1.03, "bonded": "Ta to 2 N and 3 Ta; Br to 2 Ta; Br to 1 Ta"}, "top": {"eV_against_the_top_on_the_structures_mesh": 0.0, "parting_N5–H8_Å": 1.38, "bonded": "Ta to 2 N and 3 Ta; Br to 2 Ta; Br to 1 Ta; N to 1 Ta; H to 1 Ta"}, "after": {"eV_against_the_top_on_the_structures_mesh": -1.91, "parting_N5–H8_Å": 2.57, "bonded": "Ta to 2 N and 3 Ta; Br to 2 Ta; Br to 1 Ta; N to 1 Ta; H to 2 Ta"}}, "at_the_top": {"bonds_to_the_slab_Å": {"Ta1–N(s)": [2.11, 2.28], "Ta1–Ta(s)": [2.63, 3.27, 3.51], "Br2–Ta(s)": [2.65, 3.19], "Br4–Ta(s)": [2.62], "N5–Ta(s)": [2.63], "H8–Ta(s)": [1.99]}, "own_bonds_Å": {"Ta1–Br2": 2.86, "Ta1–Br3": 2.55, "Ta1–Br4": 2.76, "Ta1–N5": 2.23, "N5–H6": 1.03, "N5–H7": 1.03}, "bader_charge_e": -0.35, "bader_charges_e": {"Ta1": 1.75, "Br2": -0.57, "Br3": -0.56, "Br4": -0.56, "N5": -1.12, "H6": 0.39, "H7": 0.38, "H8": -0.05}, "work_function_eV": {"clean": 4.28, "with_it": 4.46}, "d_band_centre_of_the_bonded_atoms_when_clean_eV": 0.92, "largest_move_of_a_slab_atom_Å": 0.13, "wavenumbers_cm-1": "1330i 33 48 52 56 91 100 106 128 157 162 178 196 205 243 365 423 622 880 1072 1424 1495 3308 3400", "structure_Å": "Ta1 0.00 0.00 1.14; Br2 2.41 -1.46 1.66; Br3 -0.74 -1.27 3.23; Br4 -2.11 1.56 2.00; N5 1.30 1.71 1.74; H6 0.77 2.33 2.36; H7 2.16 1.43 2.23; H8 1.95 2.67 0.99; Ta(s) -0.84 -0.24 -1.34; Ta(s) 1.12 2.38 -0.80; N(s) 1.21 0.31 -0.76; Ta(s) -2.01 2.37 -0.49; N(s) -0.35 -1.79 0.09; Ta(s) 1.10 -2.88 -0.88; Ta(s) 3.39 -0.29 -0.50"}}, "run_times": ["a search for a fragment's poses with the learned potential PET-MAD (104 atoms): 810 s on 16 vCPUs (AMD EPYC).", "a search for a step's saddles with the learned potential PET-MAD (104 atoms): 893 s on 16 vCPUs (Intel Xeon).", "rev-vdW-DF2 search for a saddle and its ends in our DFT code, with the learned potential PET-MAD choosing the steps, 2 runs (104 atoms): 1,011 to 10,265 s each on 16 vCPUs (Intel Xeon).", "rev-vdW-DF2 relaxation of a slab in our DFT code (96 atoms): 72 s on 16 vCPUs (AMD EPYC).", "rev-vdW-DF2 single point on a slab in our DFT code, with a search for lower electronic states, 3 runs (96 to 104 atoms): 51 to 1,028 s each on 16 vCPUs (Intel Xeon).", "r²SCAN+rVV10 single point on a slab in our DFT code, with a search for lower electronic states, 2 runs (96 to 104 atoms): 404 to 514 s each on 16 vCPUs (Intel Xeon).", "optB88-vdW single point on a slab in our DFT code, with a search for lower electronic states, 2 runs (96 to 104 atoms): 78 to 175 s each on 16 vCPUs (AMD EPYC).", "RPBE single point on a slab in our DFT code, with a search for lower electronic states, 2 runs (96 to 104 atoms): 115 to 153 s each on 16 vCPUs (AMD EPYC, Intel Xeon).", "searches for saddles and their ends with a learned potential, and not DFT (104 atoms): 19 s on one shared H100.", "rev-vdW-DF2 force constants of an adsorbate by finite differences in our DFT code, 2 runs (104 atoms): 590 to 624 s each on 16 vCPUs (AMD EPYC)."]}